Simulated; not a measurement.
{"formula": "SrAgTe2S4", "space_group": "I-42m", "property": "orbital make-up of the electronic states", "method": {"name": "r²SCAN, with Löwdin's projections of the states", "program": "our DFT code", "known_error": "In our tests on 61 crystals, our DFT code and VASP agreed within 0.05 eV on a centre and 1 point on a share nine times in ten, but another choice of orbitals often changes a share by 10 to 60% of itself, and typically moves a centre by 0.1 eV, or by 0.3 for an early metal's d and 0.7 for a metal's p."}, "notes": ["Our DFT code projects the states on free atoms' orbitals, made orthogonal by Löwdin's method, and our own script averages over energy, so counts and shares are approximate.", "A shell's centre is the mean energy of the middle 80% of its filled states, over all its element's atoms, and its marks are the means around their 10% and 90% points. Its count includes its share of the bonds, so a formally empty shell has one too.", "Energies are from the Fermi level, and states are counted down to −12 eV, or −17 for Te 5s, Te 5p and S 3p. A shell may have gaps between its marks, so its centre is a mean and needn't be a level. Weight in a distant band can pull a mark far out, and the centre too.", "Densities of states are of both spins, and are converged to about 5%, except beside narrow peaks and in dips. Those at the Fermi level are averaged over about 0.1 eV, so beside a steep edge they take in its tail.", "The rest of the states lies in shells that aren't named, such as most elements' outer s, or in no orbital, as between the atoms. Most metals' empty p shells aren't projected on, so their neighbours' counts and shares take in part of that weight.", "The empty d shell of Sr is projected on for the shares, and not for the counts.", "The d shell of Sr is wide enough to take in part of the neighbours' states, so its weight at the Fermi level can be too high.", "These states are calculated without spin–orbit coupling, which would split Te 5p."], "structure": {"cell": {"a": 7.238, "c": 7.428}, "sites": [["Ag", "2a", 0, 0, 0], ["Sr", "2b", 0, 0, 0.5], ["Te", "4d", 0, 0.5, 0.25], ["S", "8i", 0.2088, 0.2088, 0.1914]], "relaxed_in": "r²SCAN", "starting_structure": "a calculated one from the Alexandria database"}, "values": {"filled_shells": {"Ag 4d": {"electrons_per_atom": 9.8, "centre_eV": -3.48, "lower_mark_eV": -4.6, "upper_mark_eV": -1.5}, "Te 5s": {"electrons_per_atom": 1.9, "centre_eV": -11.53, "lower_mark_eV": -14.6, "upper_mark_eV": -4.6}, "Te 5p": {"electrons_per_atom": 3.5, "centre_eV": null, "lower_mark_eV": null, "upper_mark_eV": -0.8}, "S 3p": {"electrons_per_atom": 4.8, "centre_eV": -3.07, "lower_mark_eV": -6.0, "upper_mark_eV": -1.0}}, "states_at_the_fermi_level_per_eV_per_atom": 0.23, "mean_states_per_eV_per_atom_in_ranges_from_the_fermi_level": {"−1.5 to 0 eV": 0.58, "−0.3 to 0 eV": 0.24, "0 to 0.3 eV": 0.25, "0 to 1.5 eV": 0.24}, "shares_at_the_fermi_level_percent": {"Te 5p": 59, "S 3p": 30, "Ag 4d": 2, "Te 5s": 1, "Sr 4d": 1, "the rest": 7}, "states_at_the_fermi_level_per_eV_per_atom_of_its_element": {"Ag 4d": 0.045, "Sr 4d": 0.014, "Te 5s": 0.014, "Te 5p": 0.54, "S 3p": 0.14}}, "ground_state": {"method": "r²SCAN", "program": "our DFT code", "energy_above_hull_meV_per_atom": 107, "magnetic_order": "none"}, "notes_on_the_results": {"notes": ["Part of Te 5p lies far down, among the s bands, which pull its lower mark down to −9.7 eV, and can pull its centre too, which comes out at −3.95 eV, so neither is given as a value.", "Within 1.5 eV of the Fermi level the density of states, per eV and atom and averaged over about 0.1 eV, is highest (1.05) at −1.40 eV. Within 1.5 eV of the Fermi level it is lowest (0.17) at the upper end of that range."]}, "run_times": {"this_property": ["Our DFT code, r²SCAN single point with density of states, 2 runs (8 atoms, 7×7×7 k-mesh, 13×13×13 k-mesh for the density of states): 39 to 40 s each on 16 vCPUs (Intel Xeon).", "Of these, the runs added for the analysis of the shells (methods run: r²SCAN) used 11 vCPU-minutes.", "Of these, the runs added for the analysis of the Fermi level (methods run: r²SCAN) used 10 vCPU-minutes.", "A calculation may also rest on runs that weren't added for it."]}}